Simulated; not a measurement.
{"formula": "ZrCuAu", "space_group": "I4mm", "property": "relaxed structure and formation energy", "method": {"name": "r²SCAN", "program": "our DFT code", "known_error": "On alloys and other crystals with few anions or none in our tests, it missed measured formation enthalpies by 0.05 eV per atom and volumes by 1.5% on average. Its competing phases and elements may have used any of our builds. Put on one zero, their energies agreed within 0.13 meV per atom in nine of ten, but about one magnetic run in fifty ended in another state."}, "notes": ["A learned potential took the relaxation's first steps, and DFT finished it. No distortion of lower symmetry was looked for, except any that an order of spins or orbitals brings, so the crystal may be unstable against one.", "The values with spin–orbit coupling rest on a further run, with no atom moved and the spins started along c. All the others leave it out. In our tests on six compounds, our DFT code and VASP differed by 0.01 eV per atom on average in the coupling's effect on the formation energy.", "The hull is built from a list of measured and predicted phases of these elements, in the same method. Most of those were relaxed by a learned potential and then loosely by DFT, which in a few left the potential's cell as it was.", "In our tests the cohesive energies of 22 transition metals missed by 0.4 eV per atom on average, and a compound carries its elements' errors in proportion.", "The states at the Fermi level are averaged over about 0.1 eV.", "The formation energy is relative to ω-Zr (lower in r²SCAN than its usual form), fcc Cu and fcc Au.", "Our list of phases has no other structure of this formula, so none was compared."], "caution": "Some of these results are doubtful; see the notes after them.", "values": {"formation_energy_eV_per_atom": -0.386, "energy_above_hull_meV_per_atom": 61, "cohesive_energy_eV_per_atom": 4.72, "band_gap_eV": 0.0, "states_at_fermi_level_per_eV_per_atom": 0.33, "unenhanced_sommerfeld_coefficient_mJ_per_K2_per_mol_of_atoms": 0.78, "density_g_per_cm3": 11.38, "volume_Å3_per_atom": 17.11, "magnetic_order": "antiferromagnetic", "kind_of_order_is_decided_in_this_method": false, "net_moment_μB_per_formula_unit": 0.0, "formation_energy_with_spin_orbit_eV_per_atom": -0.406, "band_gap_with_spin_orbit_eV": 0.0, "states_at_fermi_level_with_spin_orbit_per_eV_per_atom": 0.33, "dimensions_of_bonding": 3, "is_polar": true, "nearest_neighbours_Å": {"Cu–Au": 2.77, "Zr–Au": 2.8}, "neighbours": {"Zr": "5 Au (1 at 2.80 and 4 at 2.88 Å), 5 Cu (4 at 2.84 and 1 at 2.88 Å) and 4 Zr at 3.44 Å", "Cu": "5 Au (4 at 2.77 and 1 at 3.02 Å) and 5 Zr (4 at 2.84 and 1 at 2.88 Å)", "Au": "5 Cu (4 at 2.77 and 1 at 3.02 Å) and 5 Zr (1 at 2.80 and 4 at 2.88 Å)"}, "shortest_distances_of_other_pairs_Å": {"Cu–Cu": 3.44, "Au–Au": 3.44}, "lowest_mixture_of_other_formulas": [{"formula": "Zr7Au10", "space_group": "Cmce", "share_of_atoms": 0.518, "formation_energy_eV_per_atom": -0.652, "structure_is_by_analogy": true}, {"formula": "Zr14Cu51", "space_group": "P-6", "share_of_atoms": 0.425, "formation_energy_eV_per_atom": -0.176, "structure_is_from": "the Materials Project"}, {"formula": "ZrAu", "space_group": "P4/nmm", "share_of_atoms": 0.057, "formation_energy_eV_per_atom": -0.599, "structure_is_by_analogy": true}], "energy_above_that_mixture_meV_per_atom": 61}, "structure": {"cell": {"a": 3.435, "c": 8.697}, "sites": [["Zr", "2a", 0, 0, 0], ["Cu", "2a", 0, 0, 0.3313], ["Au", "2a", 0, 0, 0.6784]], "relaxed_in": "r²SCAN", "before_relaxation": {"source": "a calculated one from the Open Quantum Materials Database", "space_group": "I4mm", "cell": {"a": 3.448, "c": 8.756}, "sites": [["Zr", "2a", 0, 0, 0], ["Cu", "2a", 0, 0, 0.3307], ["Au", "2a", 0, 0, 0.6782]]}}, "notes_on_the_results": {"notes": ["The magnetic order is undecided, since the lowest states are too close to rank with confidence. DFT often gives a metal weak moments that the real one lacks, so this one's may not be real."]}, "run_times": {"relaxation_and_ground_state": ["The learned potential PET-MAD, first guess at the structure, which DFT may not use (3 atoms): 18 s on 4 vCPUs (AMD EPYC).", "Our DFT code, r²SCAN single point, 7 runs: from 5 s (3 atoms, 200 k-points, spin-polarised) to 40 s (6 atoms, 300 k-points, spin-polarised, light settings) on 4 vCPUs, summing to 1.9 min.", "Our DFT code, r²SCAN single point, 2 runs (spin-polarised): 16 s (12 atoms, 256 k-points, light settings) and 22 s (6 atoms, 2,000 k-points) on 16 vCPUs (AMD EPYC).", "Our DFT code, r²SCAN relaxation (3 atoms, 864 k-points, spin-polarised, 5 steps): 24 s on 4 vCPUs (AMD EPYC).", "Our DFT code, r²SCAN relaxation (3 atoms, 4,000 k-points, spin-polarised, 4 steps): 22 s on 16 vCPUs (AMD EPYC).", "Our DFT code, r²SCAN single point with band energies (6 atoms, 2,000 k-points, bands at 205 k-points, spin-polarised): 44 s on 16 vCPUs (Intel Xeon).", "Our DFT code, r²SCAN single point with density of states (6 atoms, 216 k-points, 1,728-point k-mesh for the density of states, spin-polarised): 34 s on 4 vCPUs (AMD EPYC).", "Our DFT code, r²SCAN+SOC single point with density of states (6 atoms, 216 k-points, 1,728-point k-mesh for the density of states): 22 s on 16 vCPUs (AMD EPYC).", "Together these used 46 vCPU-minutes."]}}